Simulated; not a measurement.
{"formula": "SrCa2InO", "space_group": "P4/mmm", "property": "magnetic ground state among collinear orders", "method": {"name": "r²SCAN+rVV10", "program": "dft", "known_error": "On metals with no moment on V to Ni or in an f shell in our tests, it told rightly whether a magnet has a net moment or is an antiferromagnet in 4 of 7, gave moments to 7 of 18 that have no magnetic order, and made weak magnets' moments several times too large. Its competing phases and elements may have used any of our builds. Put on one zero, their energies agreed within 0.13 meV per atom in nine of ten, but about one magnetic run in fifty ended in another state."}, "notes": ["The moments are spins alone, and a site's is that within a sphere whose radius is about 0.4 of its atom's shortest bond."], "caution": "Some of these results are doubtful; see the notes after them.", "values": {"magnetic_order": "antiferromagnetic", "kind_of_order_is_decided_in_this_method": false, "net_moment_μB_per_formula_unit": 0.0, "site_moments_μB": {"In": [0.08, -0.08]}, "list_of_orders": [{"order": "the ground state's order (spins opposed in all of the In–In pairs at 5.22 Å)", "energy_meV_per_magnetic_atom": -18.2}, {"order": "parallel spins", "energy_meV_per_magnetic_atom": -2.3}, {"order": "no moments", "energy_meV_per_magnetic_atom": 0}]}, "structure": {"cell": {"a": 4.834, "c": 5.219}, "sites": [["Sr", "1a", 0, 0, 0], ["Ca", "2e", 0, 0.5, 0.5], ["In", "1c", 0.5, 0.5, 0], ["O", "1b", 0, 0, 0.5]], "relaxed_in": "r²SCAN+rVV10", "starting_structure": "a calculated one from the Alexandria database"}, "ground_state": {"method": "r²SCAN+rVV10", "program": "dft", "energy_above_hull_meV_per_atom": 36}, "notes_on_the_results": {"notes": ["By their coarse meshes of k-points, the list's energies can be several meV off.", "The magnetic order is undecided, since the lowest states are too close to rank with confidence. The values are for one of them. Spins are parallel out to 4.83 Å, and opposed in all of the In–In pairs at 5.22 Å and in none at 6.84 Å. The spins form alternating (001) layers, 5.2 Å apart. Only some starts reach its moments, and DFT often gives such a metal moments that the real one lacks, so this one's may not be real.", "This is the lowest state found from seven collinear starts. The list's distances and energies, per In, are from rougher runs with fewer k-points, on the structure relaxed from parallel spins. With the full k-points, and relaxed only where that promised a gain, this state lies 1.4 meV per In below the state without moments. Relaxing this order promised next to no gain, so its structure is the one to which the parallel start relaxed."]}}